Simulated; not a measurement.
{"material": "amorphous As₂₃Te₄₁Se₃₆", "nominal_atomic_percent": {"As": 23.0, "Se": 36.0, "Te": 41.0}, "how_its_cells_were_made": "A learned potential (a NEP) cooled 6 melts of about 100 atoms (starting temperature 1200 K) at 0.7 K/ps, under 0.3 GPa, and another, PET-MAD, annealed them. VASP, in r²SCAN+rVV10 without spin, then relaxed each glass's atoms and volume at 0 K. The melts were cooled under a load, which was chosen to bring six trial glasses near their measured densities. So fast a quench leaves more disorder than a real glass has, and the composition may really crystallise or unmix.", "cell": "Number 2 of 6. One cell's values scatter about the glass's.", "atoms_in_the_cell": {"As": 24, "Se": 37, "Te": 42}, "structure": {"method": "A learned potential's quench, last relaxed in r²SCAN+rVV10 by our DFT code.", "cubic_cell_side_angstrom": 14.971, "positions_angstrom": {"As": [[13.9, 4.41, 11.71], [1.24, 8.88, 1.95], [1.62, 5.53, 0.25], [2.78, 13.74, 5.66], [8.96, 3.44, 13.3], [14.41, 6.37, 8.6], [6.73, 6.28, 11.63], [4.0, 10.98, 3.73], [10.07, 1.27, 3.63], [11.22, 11.75, 1.96], [7.21, 11.22, 0.79], [4.98, 9.47, 11.63], [0.36, 13.26, 10.8], [14.21, 2.28, 7.42], [6.45, 0.63, 8.44], [10.5, 6.52, 14.2], [3.86, 13.68, 7.86], [10.32, 11.7, 11.02], [3.71, 11.89, 0.09], [6.4, 12.33, 9.87], [8.4, 4.25, 8.73], [6.64, 6.21, 6.56], [11.98, 8.17, 3.48], [12.36, 9.16, 9.2]], "Se": [[11.77, 14.5, 3.99], [7.18, 8.67, 11.5], [8.44, 7.68, 14.89], [0.95, 11.26, 12.0], [10.64, 9.29, 10.88], [6.07, 14.58, 10.62], [7.59, 3.96, 6.45], [8.58, 0.3, 5.25], [2.41, 11.87, 2.12], [7.54, 1.48, 0.15], [11.19, 9.36, 7.03], [13.68, 5.48, 13.82], [8.33, 6.53, 8.82], [10.28, 4.74, 0.88], [12.09, 6.8, 9.13], [8.84, 12.25, 9.2], [6.17, 13.39, 7.19], [3.63, 4.59, 1.15], [0.7, 6.47, 2.26], [2.54, 14.24, 11.39], [11.19, 2.67, 5.23], [1.5, 1.69, 1.61], [9.91, 5.44, 12.16], [12.43, 12.12, 9.81], [12.44, 5.88, 3.92], [1.39, 3.35, 7.78], [4.13, 1.15, 7.91], [0.48, 5.94, 10.78], [0.73, 12.24, 8.63], [4.3, 6.32, 11.27], [2.2, 8.72, 14.63], [12.87, 8.44, 1.24], [2.45, 11.35, 5.53], [12.77, 4.07, 7.7], [5.66, 13.07, 0.95], [13.95, 8.73, 4.79], [5.8, 11.68, 12.2]], "Te": [[0.3, 8.89, 8.6], [10.73, 2.76, 9.45], [0.26, 1.81, 4.86], [4.26, 3.68, 13.78], [5.52, 5.57, 4.13], [10.17, 5.03, 5.09], [11.49, 14.85, 12.68], [5.5, 9.33, 6.68], [14.72, 3.57, 0.49], [2.32, 1.66, 10.57], [12.86, 0.9, 10.39], [8.71, 11.28, 2.97], [10.3, 13.84, 0.65], [2.06, 0.19, 14.59], [4.09, 10.15, 8.97], [3.27, 8.45, 3.49], [14.12, 12.14, 0.48], [11.4, 11.66, 5.94], [8.17, 7.85, 5.06], [0.41, 2.3, 12.69], [7.04, 3.11, 2.09], [0.5, 14.25, 6.86], [13.67, 10.63, 13.17], [3.66, 3.86, 5.13], [6.93, 14.25, 3.61], [11.03, 9.88, 0.1], [5.18, 1.43, 3.31], [4.44, 4.99, 9.06], [8.76, 12.31, 13.93], [8.89, 1.63, 11.33], [11.13, 2.65, 14.55], [4.63, 9.37, 14.96], [5.05, 1.11, 14.32], [2.72, 7.71, 7.8], [6.32, 3.18, 10.2], [8.28, 9.7, 7.17], [14.06, 11.28, 5.0], [13.89, 0.49, 2.75], [11.98, 14.09, 8.33], [14.13, 14.49, 14.0], [1.44, 5.4, 6.18], [6.61, 6.0, 14.32]]}}, "density": {"method": "The volume that VASP's r²SCAN+rVV10 gave after the learned potential's quench.", "known_error": "It was about 4% under the measured density in 32 chalcogenide glasses and films.", "g_per_cm3": 4.99}, "thermal_conductivity": {"method": "Calculated by the harmonic theory of Allen and Feldman, in r²SCAN+rVV10 without spin, by our plane-wave PAW DFT code. That relaxed the cell's atoms again at its volume, to 0.003 eV/Å, and found its force constants by perturbation theory, at 300 eV and Γ. They were interpolated to 4×4×4 wavevectors. The long-ranged forces of the Born charges are left out in this cell, where the filled and empty levels at that k-point, which may be a defect's, lie within 0.5 eV, and the levels there are smeared by 0.05 eV. A mode's diffusivity sums its couplings to the others by the heat flux, and we gave that sum's delta function a Gaussian's standard deviation of 0.3 meV, which is four spacings of the lower half of the modes. The modes have Bose–Einstein statistics, and the structure is frozen at every temperature. Anharmonicity, the long free paths of sound waves, any electrons' heat and a film's interfaces are left out.", "known_error": "It usually reads low, and it failed its check on changes. For about 35 chalcogenide glasses and films at room temperature, it gave a median of about 0.75 of the measured value, and 0.6 to 1.15 for eight in ten. Most bulk selenides read about 0.7, as did Ge₂Sb₂Te₅, the best-measured film, while one laboratory's films and two Te-rich glasses mostly read high. It followed the changes among bulk Ge–Ga–Se glasses, but among like tellurides it did worse than assuming none. Other temperatures are unchecked, and many such glasses soften or crystallise below 600 K.", "at_300_k_w_per_m_k": 0.128, "along_x_y_and_z_at_300_k_w_per_m_k": [0.138, 0.138, 0.107], "by_temperature_w_per_m_k": {"100 K": 0.12, "150 K": 0.125, "200 K": 0.126, "250 K": 0.127, "300 K": 0.128, "400 K": 0.128, "500 K": 0.129, "600 K": 0.129}}, "run_times": ["r²SCAN+rVV10 relaxation, perturbation theory and Allen–Feldman sums in our DFT code (103 atoms): 3,189 s on 16 vCPUs (AMD EPYC)."]}